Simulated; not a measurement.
{"formula": "MgCrO4", "space_group": "Cmcm", "property": "point defect", "of": {"defect": "P on Cr's site"}, "method": {"name": "DD-RSH-CAM supercell at one k-point, with the atoms held where r²SCAN left them after a search in PBEsol, and corrected for its size", "program": "VASP 6.6.1, with our DFT code for the band gap and the permittivities, and pydefect 0.10.1 for the correction", "known_error": "Four deep acceptors' levels were 0.4 to 1.2 eV deeper than measured."}, "notes": ["Charges from +1 to −1 were calculated, in a supercell of 96 atoms whose images lie 11.0 Å apart. There, at one mean-value k-point, away from Γ, VASP relaxed seven defect structures with PBEsol, and then, with r²SCAN, the best at each charge that the defect held. A relaxation stops, often at its first step in the second functional, once it is predicted to gain under 4 meV more in the first or 8 meV in the second, and that gain is counted. One that runs out of steps may have up to 50 meV left. The size correction (after Kumagai and Oba) uses a static permittivity of 5.9 to 9.6 by axis.", "VASP then ran DD-RSH-CAM on three of the defect's structures and on the perfect cell, with the atoms held. Those are the states that were stable in r²SCAN or might become so, and the hybrid hasn't tested any other charge. The valence-band top is the perfect cell's highest level, moved by r²SCAN's step from its k-point to the true top, and the gap of 5.6 eV is DD-RSH-CAM's by our DFT code. DD-RSH-CAM's share of exact exchange falls from 100% at short range to 29% at long range, which is the inverse of the crystal's electronic permittivity, and is half way between at 0.3 Å. Where a band edge is made of d levels whose shell isn't full, DD-RSH-CAM's gap can be far too wide: by 1 to 3 eV in the monoxides from MnO to NiO (Liu et al., 2020, J. Phys.: Condens. Matter 32, 015502). In our tests it is 0.7 eV too wide in TiO₂, whose shell is empty, and in LiCoO₂, whose cobalt has no moment, it is 6.5 eV where HSE06 gives 4.2.", "Only the nearest neighbours are listed, so longer bonds may be left out.", "The remaining notes are on the crystal's structure and ground state.", "In a chromate or an alkali metal's vanadate, the gap in r²SCAN can be too wide, as four were by 15 to 23% in our tests."], "caution": "Some of these results are doubtful; see the notes after them.", "structure": {"cell": {"a": 5.485, "b": 8.314, "c": 6.345}, "sites": [["Mg", "4a", 0, 0, 0], ["Cr", "4c", 0, 0.3587, 0.25], ["O", "8f", 0, 0.2467, 0.0438], ["O", "8g", 0.2479, 0.973, 0.25]], "relaxed_in": "r²SCAN", "starting_structure": "a calculated one from the Materials Project"}, "values": {"host_band_gap_eV": 5.64, "stable_charges": [0, -1], "further_charges_may_be_stable": true, "transition_levels": [{"charges": "0/-1", "above_valence_band_eV": 2.89, "below_conduction_band_eV": 2.75}]}, "ground_state": {"method": "r²SCAN", "program": "our DFT code", "energy_above_hull_meV_per_atom": 0, "magnetic_order": "none"}, "notes_on_the_results": {"notes": ["As the Fermi level rises through the gap, the defect's charge goes from 0 to −1. (0/−1) lies 2.89 eV above the valence-band top and 2.75 eV below the conduction-band bottom. No positive state was found to be stable in the gap (but no starting structure put a second hole into the first one's distortion).", "Counting from the valence-band top, the study from r²SCAN's energies, in HSE06's gap of 3.8 eV, has (0/−1) at 1.99 eV. That puts (0/−1) 1.80 eV below HSE06's conduction-band bottom. That study's energy at a charge of 0 isn't plain r²SCAN's, whose self-interaction tends to spread a carrier. The trapped hole's energy is taken from its orbital, as calculated in the same structure without that carrier.", "At a charge of −1, it has 4 O at 1.52 to 1.58 Å, where Cr had 4 O at 1.61 to 1.68 Å. At a charge of 0, with one unpaired electron and 72% of the atoms' spin on one O, it has 4 O at 1.49 to 1.58 Å, where Cr had 4 O at 1.61 to 1.68 Å.", "At a charge of 0, DD-RSH-CAM leaves a force of 3.4 eV/Å, net of any in the perfect cell, on an atom, so that state might gain up to some tenths of an eV by relaxing. With self-interaction taken out, the study in r²SCAN traps a hole 1.99 eV from the valence-band top, at a charge of 0. Methods can differ by half an eV or more on such a carrier, even on one structure."]}, "run_times": {"this_property": ["Our DFT code, r²SCAN DFPT permittivity and Born charges with their ground state (12 atoms, 128 k-points, further k-points of its own for the field's response): 18 s on 4 vCPUs (Intel Xeon Platinum 8375C).", "Our DFT code, RPA@r²SCAN dielectric matrix at one q-point with its ground state (12 atoms, 4 k-points, 1,298 empty bands, 150 eV screening cutoff): 16 s on 16 vCPUs (AMD EPYC).", "Our DFT code, DD-RSH-CAM single point (12 atoms, 84 k-points): 18 s on 16 vCPUs (AMD EPYC 9R45).", "Our DFT code, DD-RSH-CAM's screened stand-in single point with band energies (12 atoms, 84 k-points, bands at 1 k-point): 48 s on 16 vCPUs (Intel Xeon 6975P-C).", "Our DFT code, r²SCAN single point (12 atoms, 60 k-points): 5 s on 4 vCPUs (AMD EPYC).", "Our DFT code, HSE06 single point with band energies (12 atoms, 84 k-points, bands at 1 k-point): 33 s on 16 vCPUs (AMD EPYC).", "Our DFT code, r²SCAN single point with band energies (12 atoms, 180 k-points, bands at 4 k-points): 7 s on 4 vCPUs (AMD EPYC).", "Our DFT code, r²SCAN DFPT Γ-point phonons, permittivity and Born charges with their ground state (12 atoms, 128 k-points, further k-points of its own for the field's response): 27 s on 16 vCPUs (AMD EPYC).", "pydefect, finite-size charge corrections, 13 runs: 2 to 3 s each on 4 vCPUs, summing to 30 s.", "Its runs, timed or not, include those on the perfect crystal, and the semilocal search for the defect's structures."]}}